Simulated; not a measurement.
{"formula": "BaSnS2", "space_group": "P2_1/c", "property": "relaxed structure and ground state", "method": {"name": "PBE", "program": "VASP 6.6.1", "in_general": "The crystal is relaxed with density functional theory in VASP, a plane-wave PAW code, using PBE, a GGA functional, with spin. DFT starts from a learned potential's guess (PET-MAD or PET-OMat) where that lies near the starting structure, and from the starting structure too where the guess goes far. A few collinear magnetic orders are tried wherever a moment survives, and the relaxation keeps the starting symmetry unless such an order lowers it. All this is at 0 K, for perfectly ordered crystals, without zero-point energy, spin–orbit coupling, a Hubbard U or long-range dispersion forces. VASP gives the energies, forces and stresses, and our own optimiser moves the atoms and the cell, with the stress corrected for the finite cutoff."}, "structure": {"cell": {"a": 6.173, "b": 12.496, "c": 6.328, "beta": 94.8}, "sites": [["Ba", "4e", 0.0415, 0.1238, 0.2582], ["Sn", "4e", 0.4796, 0.6328, 0.7191], ["S", "4e", 0.1002, 0.1233, 0.7616], ["S", "4e", 0.4527, 0.6616, 0.1298]], "relaxed_in": "PBE", "starting_structure": "a measured one from the Crystallography Open Database", "before_relaxation": {"space_group": "P2_1/c", "cell": {"a": 6.085, "b": 12.14, "c": 6.236, "beta": 97.06}, "sites": [["Ba", "4e", 0.0567, 0.1204, 0.2589], ["Sn", "4e", 0.4588, 0.6307, 0.6982], ["S", "4e", 0.1249, 0.1239, 0.7668], ["S", "4e", 0.4301, 0.6619, 0.1084]]}}, "values": {"volume_Å3_per_atom": 30.4, "density_g_per_cm3": 4.37, "formation_energy_eV_per_atom": -1.323, "band_gap_eV": 1.6, "least_direct_gap_eV": 1.69, "magnetic_order": "none"}, "measured": ["Measured at an unlisted temperature: a = 6.085 Å, b = 12.140 Å, c = 6.236 Å and β = 97.06° (Iglesias and Steinfink, Acta Crystallographica B 29, 1480, 1973; COD 2106986). The relaxed volume is 6.4% larger. In the measured cell, the relaxed fractional coordinates put every atom within 0.18 Å of its measured place."], "notes_on_the_results": {"notes": ["Relaxed BaSnS₂: space group P2_1/c, 16 atoms in the primitive cell, 30.40 Å³ per atom, 4.37 g/cm³", "Neighbours: Ba has 6 S at 3.18 to 3.22 Å. Sn has 3 S (1 at 2.59, 1 at 2.63 and 1 at 2.64 Å) [SnS₃ trigonal pyramid]. S1 has 1 Sn at 2.59 Å and 4 Ba (2 at 3.18, 1 at 3.19 and 1 at 3.21 Å). S2 has 2 Sn at 2.63 and 2.64 Å (110° apart) and 2 Ba at 3.18 and 3.22 Å.", "Formation energy: −1.323 eV per atom, from bcc Ba (space group Im-3m), grey Sn (space group Fd-3m) and orthorhombic S₈ (space group Fddd).", "Magnetism: no moments survive from a start with parallel spins.", "Band gap (PBE): 1.60 eV, indirect, from a point near k = (0.47, 0, −0.36) to the zone-boundary point k = (0.5, 0, 0). The least direct gap is 1.69 eV, at a point near k = (0.47, 0, −0.36). Here k is in the reciprocal axes of the conventional cell."]}, "run_times": {"this_calculation": ["VASP, PBE single point, 2 runs (16 atoms): 51 s (12 k-points, spin-polarised, light settings) and 80 s (48 k-points) on 32 vCPUs (Intel Xeon).", "The learned potential PET-OMat, finite-difference Hessian to precondition DFT's relaxation, 2 runs (16 atoms): 10 to 12 s each on 4 vCPUs (AMD EPYC).", "VASP, PBE relaxation, 2 runs (16 atoms): 99 s (12 k-points, 4 steps) and 3.2 min (48 k-points, 3 steps) on 32 vCPUs.", "VASP, PBE single point with band energies (16 atoms, 18 k-points, bands at 113 k-points): 4.7 min on 32 vCPUs (Intel Xeon).", "Together these used 6.3 vCPU-hours."]}}